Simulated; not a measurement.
{"formula": "LaRuAl11", "space_group": "C2/m", "property": "plasma frequency and Fermi velocity", "method": {"name": "r²SCAN", "program": "The DFT code and BoltzTraP2 26.3.1", "known_error": "In our tests on 28 metals, its plasma frequencies missed the measured ones by 13% in the median and were mostly too high, most of all in the magnets Fe and FeSn, at 1.7 and 2.6 times the measured."}, "notes": ["BoltzTraP2 interpolated the bands from 5863 irreducible k-points. The sums over the Fermi surface are at 300 K, without spin–orbit coupling. The plasma frequency is Drude's, unscreened. All electrons are taken to have one mean free path λ, which isn't calculated. Correlations that make electrons heavier are left out."], "structure": {"cell": {"a": 5.203, "b": 12.686, "c": 7.179, "beta": 110.42}, "sites": [["La", "2a", 0, 0, 0], ["Ru", "2d", 0, 0.5, 0.5], ["Al", "2c", 0, 0, 0.5], ["Al", "4e", 0.25, 0.25, 0], ["Al", "8j", 0.1111, 0.3895, 0.2323], ["Al", "8j", 0.1885, 0.174, 0.3609]], "relaxed_in": "r²SCAN", "starting_structure": "a calculated one from the Alexandria database"}, "values": {"plasma_frequency_eV": 4.96, "rms_fermi_velocity_1e5_m_per_s": 6.58, "resistivity_times_mean_free_path_1e-16_ohm_m2": 14.4, "lowest_plasma_frequency_eV": 3.92, "highest_plasma_frequency_eV": 5.7, "resistivity_times_mean_free_path_along_best_axis_1e-16_ohm_m2": 11.1, "resistivity_times_mean_free_path_along_worst_axis_1e-16_ohm_m2": 20.0}, "ground_state": {"method": "r²SCAN", "program": "dft", "energy_above_hull_meV_per_atom": 34, "magnetic_order": "none"}, "notes_on_the_results": {"notes": ["The plasma frequency is 5.70 eV along [101], 5.08 at 20° from [10−1] and 3.92 along b, with a root mean square of 4.96. On their own k-mesh, these sums have 0.37 states per eV and atom at the Fermi level.", "The resistivity times λ is 11.1 × 10⁻¹⁶ Ω m² at 3° from [101], 14.7 at 16° from [10−1] and 20.0 along b, with a harmonic mean of 14.4."]}, "run_times": {"this_property": ["r²SCAN single point with band energies, 13 runs (13 atoms, 240 k-points): from 9 s (bands at 114 k-points) to 32 s (bands at 1,466 k-points) on 16 vCPUs (AMD EPYC), summing to 4.0 min.", "BoltzTraP2, band interpolation and Boltzmann transport, 4 runs (13 atoms): from 6 s (8 bands, 114 irreducible k-points) to 22 s (8 bands, 2,051 irreducible k-points) on 4 vCPUs (AMD EPYC), summing to 44 s.", "BoltzTraP2, band interpolation and Boltzmann transport (13 atoms, 8 bands, 5,863 irreducible k-points): 71 s on 32 vCPUs (AMD EPYC).", "Together these used 1.7 vCPU-hours."]}}